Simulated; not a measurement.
{"formula": "Rb3Zn2CoF9", "space_group": "P-3m1", "property": "relaxed structure and formation energy", "method": {"name": "r²SCAN+U (U = 2.3 eV on Co)", "program": "dft", "known_error": "On oxides and halides with a U in our tests, it missed measured formation enthalpies by 0.03 eV per atom and volumes by 1% on average. Its competing phases and elements may have used any of our builds. Put on one zero, their energies agreed within 0.13 meV per atom in nine of ten, but about one magnetic run in fifty ended in another state."}, "notes": ["A learned potential took the relaxation's first steps, and DFT finished it. No distortion of lower symmetry was looked for, except any that an order of spins or orbitals brings, so the crystal may be unstable against one.", "The hull is built from a list of measured and predicted phases of these elements, in the same method. Most of those were relaxed by a learned potential and then loosely by DFT, which in a few left the potential's cell as it was.", "The energies of the metals with a U, and of O₂, F₂ and Cl₂, each have a shift that is fitted to measured formation enthalpies.", "In our tests on fluorides of Cr and Co, the method favoured the metal's higher valence by about 0.2 eV per metal atom, which bears on the energy above the hull.", "A label such as Rb1 counts that element's sites, in the structure's order.", "The formation energy is relative to bcc Rb, hcp Zn, Co's fitted energy and F₂'s fitted energy.", "Our list of phases has no other structure of this formula, so none was compared.", "Its gap is called direct or indirect in the zone of the magnetic cell, which is twice as large as the crystal's primitive cell and folds its bands.", "In our tests on five chlorides and bromides, the gap in r²SCAN with a U was up to 1.5 eV too narrow. We have tested no fluoride, whose gap may be several eV too narrow.", "r²SCAN+U can choose the wrong magnetic order, or give one to a crystal that really has none."], "caution": "Some of these results are doubtful; see the notes after them.", "structure": {"cell": {"a": 5.818, "c": 7.121}, "sites": [["Rb", "1a", 0, 0, 0], ["Rb", "2d", "1/3", "2/3", 0.3335], ["Zn", "2d", "1/3", "2/3", 0.8338], ["Co", "1b", 0, 0, 0.5], ["F", "3e", 0.5, 0, 0], ["F", "6i", 0.1675, 0.8325, 0.6669]], "relaxed_in": "r²SCAN+U (U = 2.3 eV on Co)", "before_relaxation": {"source": "a calculated one from the Alexandria database", "space_group": "P-3m1", "cell": {"a": 5.919, "c": 7.237}, "sites": [["Rb", "1a", 0, 0, 0], ["Rb", "2d", "1/3", "2/3", 0.3332], ["Zn", "2d", "1/3", "2/3", 0.8328], ["Co", "1b", 0, 0, 0.5], ["F", "3e", 0.5, 0, 0], ["F", "6i", 0.1666, 0.8334, 0.6659]]}}, "values": {"formation_energy_eV_per_atom": -2.779, "energy_above_hull_meV_per_atom": 1, "band_gap_eV": 4.01, "gap_is_direct": false, "least_direct_gap_eV": 4.02, "density_g_per_cm3": 4.91, "volume_Å3_per_atom": 13.92, "magnetic_order": "antiferromagnetic", "kind_of_order_is_decided_in_this_method": true, "net_moment_μB_per_formula_unit": 0.0, "dimensions_of_bonding": 3, "is_polar": false, "nearest_neighbours_Å": {"Zn–F": 2.05, "Co–F": 2.06, "Rb–F": 2.9}, "neighbours": {"Rb1": "12 F at 2.91 Å [RbF₁₂ cuboctahedron]", "Rb2": "12 F (3 at 2.90 and 9 at 2.91 Å) [RbF₁₂ cuboctahedron]", "Zn": "6 F at 2.05 Å [ZnF₆ octahedron]", "Co": "6 F at 2.06 Å [CoF₆ octahedron]", "F1": "2 Zn at 2.05 Å (180° apart) and 4 Rb at 2.91 Å", "F2": "1 Zn at 2.05 Å, 1 Co at 2.06 Å (Zn–F–Co 180°) and 4 Rb (1 at 2.90 and 3 at 2.91 Å)"}, "shortest_distances_of_other_pairs_Å": {"Rb–Zn": 3.56, "Rb–Co": 3.56}, "lowest_mixture_of_other_formulas": [{"formula": "RbZnF3", "space_group": "Pm-3m", "share_of_atoms": 0.667, "formation_energy_eV_per_atom": -2.83, "structure_is_by_analogy": true}, {"formula": "RbCoF3", "space_group": "Pm-3m", "share_of_atoms": 0.333, "formation_energy_eV_per_atom": -2.68, "structure_is_by_analogy": true}], "energy_above_that_mixture_meV_per_atom": 1}, "notes_on_the_results": {"notes": ["Through its 6 F, Zn shares corners with 3 Zn (Zn–F–Zn 180°) and 3 Co. Through its 6 F, Co shares corners with 6 Zn. That count leaves out Rb.", "Occupations of the d shells' natural orbitals, out of 1 for each spin, with U = 2.3 eV on Co: Co, majority 1.00 × 5 and minority 1.00 × 2, 0.08 × 2, 0.03.", "The electrons with a U may settle in several states, and this is the lowest that a search found in this cell."]}, "run_times": {"relaxation_and_ground_state": ["The learned potential PET-OMat, first guess at the structure, which DFT may not use (15 atoms): 8 s on 4 vCPUs (Intel Xeon).", "r²SCAN+U single point, 8 runs: from 12 s (15 atoms, 4×4×4 k-mesh, light settings) to 34 s (30 atoms, 16 k-points, spin-polarised, light settings) on 4 vCPUs (Intel Xeon), summing to 2.9 min.", "r²SCAN+U single point, 5 runs (spin-polarised): from 11 s (30 atoms, 32 k-points, light settings) to 54 s (30 atoms, 144 k-points) on 16 vCPUs (Intel Xeon), summing to 1.9 min.", "r²SCAN+U search for the lowest filling of the orbitals, 2 runs (spin-polarised, light settings): 35 s (30 atoms, 9 k-points) and 48 s (15 atoms, 18 k-points) on 4 vCPUs (Intel Xeon).", "r²SCAN+U relaxation (15 atoms, 4×4×4 k-mesh, spin-polarised, 5 steps): 12 s on 16 vCPUs (Intel Xeon).", "r²SCAN+U single point with band energies, 2 runs (30 atoms, 144 k-points, spin-polarised): 69 s (bands at 58 k-points) and 81 s (bands at 74 k-points) on 16 vCPUs (Intel Xeon).", "Together these used 91 vCPU-minutes."]}}